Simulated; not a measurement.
{"formula": "LiBa4W2N7", "space_group": "P2/c", "property": "refractive index and optical absorption", "method": {"name": "r²SCAN by independent particles, moved to HSE06's gap, without excitons, local fields, phonons or spin–orbit coupling", "program": "dft", "known_error": "In our tests on 54 crystals with direct gaps over 1.2 eV, it missed the refractive index measured below the gap by 3% on average, while Abbe numbers were about a quarter too high, and absorption near the edge was often only half the measured."}, "notes": ["If p, d or f levels of W form a band edge, spin–orbit coupling mixes them, which can brighten a weak or forbidden transition, though not one that parity forbids, and can shrink the spread between polarisations.", "The onsets share the error of HSE06's gap. In our tests on 150 semiconductors to which it gave 1 to 4 eV, HSE06 missed the measured gap by 0.3 eV on average, and was up to about 1 eV too narrow in ionic ones.", "Coordinates of k are in the reciprocal axes of the conventional cell.", "The remaining notes are on the crystal's structure and ground state.", "The gap in r²SCAN is typically 20 to 30% too narrow, by our tests."], "structure": {"cell": {"a": 10.42, "b": 6.48, "c": 17.314, "beta": 117.3}, "sites": [["Li", "4g", 0.1339, 0.0396, 0.2611], ["Ba", "2e", 0, 0.5124, 0.25], ["Ba", "2f", 0.5, 0.8068, 0.25], ["Ba", "4g", 0.1958, 0.3541, 0.1206], ["Ba", "4g", 0.243, 0.2222, 0.4839], ["Ba", "4g", 0.3469, 0.2705, 0.9253], ["W", "4g", 0.0188, 0.1685, 0.5977], ["W", "4g", 0.4523, 0.2727, 0.3455], ["N", "2a", 0, 0, 0], ["N", "2f", 0.5, 0.2601, 0.25], ["N", "4g", 0.0675, 0.0257, 0.8472], ["N", "4g", 0.0755, 0.4205, 0.9347], ["N", "4g", 0.2084, 0.2215, 0.6745], ["N", "4g", 0.2556, 0.3144, 0.3066], ["N", "4g", 0.4447, 0.4881, 0.0832], ["N", "4g", 0.4811, 0.033, 0.091]], "relaxed_in": "r²SCAN", "starting_structure": "a measured one from the Crystallography Open Database"}, "values": {"refractive_index_at_long_wavelengths": 2.36, "electronic_permittivity": 5.59, "refractive_index_at_589_nm": 2.5, "refractive_index_at_589_nm_by_polarisation": {"at 9° from c": 2.45, "along b": 2.51, "nearly perpendicular to the bc plane": 2.53}, "birefringence_at_long_wavelengths": 0.079, "birefringence_at_589_nm": 0.088, "abbe_number": 13, "onset_of_direct_absorption_at_1_per_μm_eV": 3.32, "onset_above_band_gap_eV": 0.3, "onset_of_direct_absorption_at_10_per_μm_eV": 3.56, "direct_absorption_at_589_nm_per_μm": 0, "efficiency_of_an_ideal_solar_cell_0.5_μm_thick_by_direct_absorption_percent": 2.1}, "ground_state": {"method": "r²SCAN", "program": "dft", "energy_above_hull_meV_per_atom": 0, "magnetic_order": "none"}, "notes_on_the_results": {"notes": ["Every transition is moved up by 0.65 eV, which makes the least direct gap 3.10 eV, as in HSE06. The band gap in HSE06 is 3.02 eV, and without phonons nothing is absorbed between the two.", "The transition across r²SCAN's least direct gap, at the zone-boundary point k = (0, 0.5, 0), is weak: its Kane energy 2|p|²/m is 0.05 eV, as a mean over polarisations. That is summed over the 2 transitions within about 0.03 eV of the lowest. The first transition at that point whose mean Kane energy is 1 eV or more lies 0.48 eV higher.", "Some polarisation reaches 1 per μm at 3.29 eV, and at 3.40 eV all of them do, a spread of 0.10 eV. The first polarisation lies at 8° from a and the last at 41° from c, 85° apart.", "Up to 10 eV, the mean ε₂, smoothed by 0.1 eV, has peaks of 6.2 at 4.9 eV and 6.0 at 7.6 eV.", "Sunlight (AM1.5G) offers 1.7 mA/cm² above the band gap of 3.02 eV, of which a film 500 nm thick on a mirror, with no reflection at its front, absorbs 0.8 by direct transitions. With only the radiative loss of a perfect absorber with that gap, a film's efficiency would be 2.1%."]}, "run_times": {"this_property": ["HSE06 single point with band energies (56 atoms, 9 k-points, bands at 9 k-points): 60 s on 32 vCPUs (AMD EPYC).", "r²SCAN single point with independent-particle optics (56 atoms, 18 k-points, 535 bands, k·p interpolation between the k-points): 2.9 min on 16 vCPUs (Intel Xeon).", "r²SCAN single point with independent-particle optics (56 atoms, 18 k-points, 1 k-point for the optics, 206 empty bands): 34 s on 16 vCPUs (AMD EPYC).", "Together these used 88 vCPU-minutes."]}}